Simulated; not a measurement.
{"formula": "NiPt3", "space_group": "Pm-3m", "property": "dilute substitutional solute", "of": {"solute": "Pd"}, "method": {"name": "r²SCAN supercell, relaxed in a fixed cell and corrected for its strain", "program": "dft", "known_error": "In pure non-magnetic metals, plain r²SCAN missed 22 measured heats of solution by 0.13 eV on average and up to 0.5, 32 changes of volume by 0.6 Å³ and up to 3.8, with transition metals' the worst, and 18 bindings with a vacancy by 0.07 eV and up to 0.2, and all three heats at saturation were 0.3 to 0.7 eV too high; no compound was checked; no magnet was checked in this functional."}, "notes": ["One atom of Pd took the place of one of Ni or Pt in an antiferromagnetic supercell of 48 atoms that repeats every 9.4 Å, and the atoms were relaxed in the fixed cell. Each of two unlike sites was calculated.", "The values leave out spin–orbit coupling.", "The remaining notes are on the crystal's structure and ground state.", "r²SCAN can give a metal moments that are too large, or that the real one lacks, and can choose the wrong order."], "values": {"replaces": "Ni", "heat_of_solution_from_its_element_eV": -0.07, "chemical_potential_of_the_replaced_atom_for_that_heat_from_its_element_eV": -0.31, "heat_of_solution_at_saturation_eV": 0.04, "change_of_volume_Å3_per_solute_atom": 4.0, "solute_moment_μB": 0.2}, "structure": {"cell": {"a": 3.851}, "sites": [["Ni", "1a", 0, 0, 0], ["Pt", "3c", 0, 0.5, 0.5]], "relaxed_in": "r²SCAN", "starting_structure": "a calculated one from the Materials Project"}, "ground_state": {"method": "r²SCAN", "program": "dft", "energy_above_hull_meV_per_atom": 13, "magnetic_order": "antiferromagnetic"}, "notes_on_the_results": {"notes": ["Its heat of solution on Ni is −0.07 eV, counted from fcc Pd (space group Fm-3m, ferromagnetic in r²SCAN, unlike the real metal; the moments lower that metal by about 10 meV per Pd atom), so dissolving it gives off heat. That is for the growth of the host that favours the solute most, with a chemical potential, counted from the element at 0 K, of −0.31 eV for Ni, in equilibrium with solid NiPt₂ from Alexandria and solid Ni₂Pt₇ from Alexandria. The heat would be 0.09 eV on Pt, in the growth that favours each. At saturation the heat on Ni is 0.04 eV, with chemical potentials, counted from the elements at 0 K, of −0.10 eV for Pd and −0.31 eV for Ni, in equilibrium with solid NiPt₂ from Alexandria, solid Ni₂Pt₇ from Alexandria and solid NiPdPt₂ from Alexandria. That heat depends on how stable solid NiPt₂, solid Ni₂Pt₇ and solid NiPdPt₂ really are, for which only a predicted structure was used. The higher the heat at saturation, the less dissolves.", "With the Pd on Ni, relaxing moves the nearest atoms: 12 Pt by 0.04 Å outwards. The Pd stays on the site, and as nearest neighbours has 12 Pt at 2.76 Å. By the cell's stress and the host's bulk modulus, each atom of Pd would swell the crystal by 4.0 Å³, or 28% of a mean atom's volume. For the fixed cell's strain, 0.01 eV has been taken off its energy there. The Pd has a moment of 0.18 μB. A real solute's may fluctuate or be screened, which this calculation can't show, and its size and heat depend on it. The cell has a net moment of 0.83 μB, against the solute's.", "On Pt the Pd would change the volume by −0.6 Å³, has next to no moment, and has 4 Ni at 2.72 Å and 8 Pt at 2.72 Å.", "No site between the atoms was calculated. Each cell was relaxed again after the Pd had been pushed 0.3 Å off its place, so that no symmetry could hold it. That gained no more than 0.02 eV. A lower form may still have been missed. Zero-point motion and the entropy of vibrations are left out.", "The remaining notes are on the crystal's structure and ground state.", "Another structure of this formula, one built by analogy with a form of CoPt₃, in space group R-3m, lies 10 meV per atom below the crystal."]}, "run_times": {"this_property": ["Choice of a supercell: 3 s on 16 vCPUs (AMD EPYC).", "r²SCAN single point, 3 runs (8 atoms, 1,296 k-points, spin-polarised): 2.0 to 4.1 min each on 4 vCPUs (AMD EPYC), summing to 9.6 min.", "r²SCAN single point, 7 runs (48 atoms, spin-polarised): from 87 s (3×3×3 k-mesh) to 29 min (6×6×6 k-mesh) on 16 vCPUs (AMD EPYC), summing to 67 min.", "r²SCAN relaxation in a fixed cell, 6 runs (48 atoms, 3×3×3 k-mesh, spin-polarised): from 1.9 min (4 steps) to 10 min (12 steps) on 16 vCPUs (AMD EPYC), summing to 31 min.", "Together these used 27 vCPU-hours.", "Its runs, timed or not, include those on the perfect crystal, but not any shared ones behind its elements' energies and its competing phases."]}}